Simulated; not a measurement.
{"formula": "MoMnFeAl", "space_group": "P4mm", "property": "altermagnetism and spin splitting", "method": {"name": "r²SCAN", "program": "dft", "known_error": "Its classing of a given order agreed with a second analysis for all 137 antiferromagnets in our tests, so it is as sure as the calculated order and structure."}, "notes": ["The remaining notes are on the crystal's structure and ground state.", "r²SCAN puts the magnetic metals Cr, Fe and Co too low in energy beside many of their compounds, so one that has been made can seem unstable, most of all where that element is among its competing phases.", "r²SCAN can give a metal moments that are too large, or that the real one lacks, and can choose the wrong order."], "caution": "The crystal's structure or ground state is in some doubt; see the notes after the results.", "structure": {"cell": {"a": 3.03, "c": 6.005}, "sites": [["Mo", "1a", 0, 0, 0], ["Mn", "1b", 0.5, 0.5, 0.2621], ["Fe", "1b", 0.5, 0.5, 0.7619], ["Al", "1a", 0, 0, 0.5229]], "relaxed_in": "r²SCAN", "starting_structure": "a calculated one from the Alexandria database"}, "values": {"is_altermagnet": false, "largest_spin_moment_within_a_sphere_μB": 3.32}, "ground_state": {"method": "r²SCAN", "program": "dft", "energy_above_hull_meV_per_atom": 171, "magnetic_order": "antiferromagnetic"}, "notes_on_the_results": {"notes": ["In the calculated order, spins are parallel out to 3.00 Å, and opposed in half of the Fe–Fe pairs at 3.03 Å and in half of the Mn–Mn pairs at 3.03 Å. The real crystal's pattern can be another.", "It isn't an altermagnet, since a translation takes one spin's atoms to the other's, which makes the two spins' bands the same at every k-point. None of the orders that were searched is one.", "The remaining notes are on the crystal's structure and ground state.", "In its magnetic order, a distortion shifts atoms by up to 0.03 Å, which is averaged out in the structure that is given."]}}